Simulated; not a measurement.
{"formula": "Y2FeCu", "space_group": "Amm2", "property": "magnetocrystalline anisotropy and orbital moments", "method": {"name": "r²SCAN with spin–orbit coupling, in the projected form, by second variation, summed by tetrahedra", "program": "dft", "known_error": "On 20 ferromagnetic metals in our tests, given their measured structures and orders, it had the measured easy direction for 16 and the anisotropy constant within a factor of two for 10, but another order can reverse its sign. r²SCAN has no unique form for spins that can tilt. On 60 random magnets with small cells, in the DFT code but with smearing, older PAW data and coarser k-meshes, the spin–orbit part in its multicollinear form, which we trust less, differed from the projected form's by a median of 21%, and had the other sign for 6. In the projected form, second variation came within 10% of self-consistent runs for 56 of the 58 of those that had both."}, "notes": ["The anisotropy is for 0 K, and includes the dipolar energy. We haven't tested the orbital moments against measurements.", "An element's sites are numbered as they come in the structure.", "The remaining notes are on the crystal's structure and ground state.", "r²SCAN puts the magnetic metals Cr, Fe and Co too low in energy beside many of their compounds, so one that has been made can seem unstable, most of all where that element is among its competing phases.", "r²SCAN can give a metal moments that are too large, or that the real one lacks, and can choose the wrong order."], "caution": "Some of these results are doubtful; see the notes after them.", "structure": {"cell": {"a": 4.082, "b": 4.006, "c": 10.684}, "sites": [["Y", "2a", 0, 0, 0], ["Y", "2b", 0.5, 0, 0.2887], ["Fe", "2a", 0, 0, 0.7072], ["Cu", "2b", 0.5, 0, 0.578]], "relaxed_in": "r²SCAN", "starting_structure": "a calculated one from the Alexandria database"}, "values": {"anisotropy_constant_MJ_per_m3": 0.068, "anisotropy_energy_meV_per_magnetic_atom": 0.037, "easy_axis": "c", "hard_axis": "a", "direction_is_clear_of_the_k_point_error": true, "orbital_moments_μB": {"spins along c": {"Y1": 0.002, "Y2": -0.016, "Fe": 0.064, "Cu": 0.005}, "spins along b": {"Y1": 0.003, "Y2": -0.009, "Fe": 0.05, "Cu": 0.008}}}, "ground_state": {"method": "r²SCAN", "program": "dft", "energy_above_hull_meV_per_atom": 107, "magnetic_order": "antiferromagnetic"}, "notes_on_the_results": {"notes": ["In the calculated order, spins are parallel out to 4.08 Å, and opposed in half of the Fe–Fe pairs at 5.71 Å and in all at 7.02 Å. The real crystal's pattern can be another.", "Spin–orbit coupling is added to the collinear state by second variation. In r²SCAN the spin moments within atomic spheres are Y1 ±0.04, Y2 ±0.32, Fe ±2.60 μB. The magnetic atoms are taken to be those of Fe.", "The easiest direction is c. Spins along b cost 0.0372 meV per magnetic atom more, and along a, the hardest, 0.2231. The barrier between the first two is K = 0.068 MJ/m³, to within about 0.021 from the k-points and how they are summed.", "In meV per magnetic atom, the energy along b less that along c is made of +0.066 from spin–orbit coupling in second variation with smearing, −0.018 from removing the smearing and −0.011 from the dipolar fields between the atoms (without a sample's shape). Half the change in each element's spin–orbit energy is Y −0.103, Fe +0.190, Cu −0.020. That splits what two elements cause together equally between them, and would add up to the first part if second order were exact.", "Orbital moments are means over a site's atoms, projected on orthogonalised (Löwdin) atomic orbitals, in second variation, and positive where parallel to the atom's spin.", "The elements' parts nearly cancel, so second variation may be far off a self-consistent result.", "The dipolar part is summed over the spin density of the run without spin–orbit coupling. It leaves out each atom's field on itself, taking an atom to be all the points that lie nearest to it.", "In its projected form, r²SCAN sees the spin density only along the direction that is being tested, so a tilt of the spins away from that direction has no exchange field.", "The finest k-mesh has 2,592 points. The directions' energies are summed on it by tetrahedra, which have no smearing but converge more slowly with the k-mesh. The density, the spin and orbital moments and the elements' shares have a Gaussian smearing of 0.1 eV. The PAW data and the cutoff, of 561 eV, are the defaults of the DFT code."]}, "run_times": {"this_property": ["r²SCAN single point (8 atoms, 324 k-points, spin-polarised): 46 s on 8 vCPUs (Intel Xeon).", "NumPy and SciPy, dipolar sum over the spin density: 3 s on 8 vCPUs (Intel Xeon).", "r²SCAN single point with force-theorem magnetic anisotropy, continued from the converged state (8 atoms, 324 k-points, 2,592-point k-mesh for the non-self-consistent bands, spin-polarised): 8.2 min on 8 vCPUs (Intel Xeon).", "Together these used 72 vCPU-minutes."]}}